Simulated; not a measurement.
{"formula": "BaAgScTe2Se", "space_group": "Cmcm", "property": "lattice thermal conductivity", "of": {"temperature_K": 300}, "method": {"name": "harmonic phonons by finite displacements in r²SCAN+rVV10", "program": "Our DFT code for the forces and phonopy 4.13 for the interpolation, with our own scripts for the force constants and sums", "known_error": "In our tests of r²SCAN, 11 of 136 crystals with a measured structure had an imaginary mode, and in 7 crystals whose lowest mode was at 20i to 73i cm⁻¹, VASP's lay within 9 cm⁻¹ of it."}, "notes": ["The values leave out spin–orbit coupling.", "The remaining notes are on the crystal's structure and ground state.", "r²SCAN+rVV10 puts Cu's and Ag's filled d levels too high, so such a compound's gap is typically 0.6 to 1.1 eV too narrow, and can close.", "With spin–orbit coupling a gap in r²SCAN+rVV10 is usually too narrow, so it needn't be nearer the real one than the gap without."], "caution": "Some of these results are doubtful; see the notes after them.", "values": {"conductivity_W_per_m_K": null}, "structure": {"cell": {"a": 4.347, "b": 14.564, "c": 10.768}, "sites": [["Ag", "4c", 0, 0.472, 0.25], ["Ba", "4c", 0, 0.7425, 0.25], ["Sc", "4a", 0, 0, 0], ["Te", "8f", 0, 0.3635, 0.0432], ["Se", "4c", 0, 0.0722, 0.25]], "relaxed_in": "r²SCAN+rVV10", "starting_structure": "a calculated one from the Open Quantum Materials Database"}, "ground_state": {"method": "r²SCAN+rVV10", "program": "our DFT code", "energy_above_hull_meV_per_atom": 46, "magnetic_order": "none"}, "notes_on_the_results": {"notes": ["No conductivity was calculated, since the Boltzmann equation needs every phonon to be real.", "There are imaginary modes at 1 of the 6 wavevectors that were calculated. The lowest calculated mode is 14i cm⁻¹ at Γ. It has 69% of its kinetic energy on Sc and 20% on Te. Sc moves furthest. So the crystal would probably distort at 0 K, unless zero-point motion prevents it. Heat can make such a structure stable, which harmonic phonons can't show."]}, "run_times": {"this_property": ["Our DFT code, r²SCAN+rVV10 single point, 56 runs: from 10 s (12 atoms, 192 k-points) to 89 s (24 atoms, 96 k-points) on 16 vCPUs, summing to 50 min.", "Our DFT code, r²SCAN DFPT permittivity and Born charges with their ground state (12 atoms, 80 k-points, 675-point k-mesh for the density and further k-points of its own for the field's response): 3.0 min on 16 vCPUs (AMD EPYC).", "phonopy, phonon spectrum and thermal properties from given force constants (12 atoms): 2 s on 4 vCPUs (AMD EPYC).", "phonopy, phonon density of states from given force constants (12 atoms): 1 s on 4 vCPUs (AMD EPYC).", "Together these used 14 vCPU-hours."]}}